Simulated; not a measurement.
{"material": "Sn(100) on Ga₂O₃(010) (β-gallia structure)", "family": "metal films on oxides and halides", "design": {"metal": "Sn(100)", "substrate": "Ga2O3(010)"}, "interface": "Sn(100) on Ga₂O₃(010) (β-gallia structure)", "metal_structure": "β-tin", "model": "A clean film on a clean face, at 0 K. It is strained to a common cell with at least six of its atoms to a layer, and never to a smaller one or a multiple of that, even where the two lattices match, so it usually meets the face at many different sites. The work of adhesion is the work to part them, or twice the metal's surface energy if that is less. The contact angle follows from it by the Young–Dupré equation.", "method": "r²SCAN+rVV10 with PAW at 450 eV, in the DFT code. The learned potential PET-MAD searched for the face's reconstruction and the film's placing, and DFT relaxed the lowest that it found, with the ceramic's lower half held and the film's outer layers rigid. There is no dipole correction. Each material's crystal and surface energy, and an insulator's band edges, were calculated once beforehand, and aren't among this design's timed runs.", "check_against_measurements": {"summary": "The work of adhesion was compared with published wetting, mostly read at second hand (Harding 1970, Ogino 1973, Li 1992, Gladkikh 2015, and others). Nearly all is of liquid drops, whose works were divided by 0.78, the median ratio of the liquids' measured tensions to the calculated surface energies. On 46 pairs, changes were 0.73 J/m² off, against 0.84 for predicting none, but changes of substrate alone were no better than predicting none, and Fe, Co and Ni on silica came out about 1 J/m² too low. So the least change is supported only for a change of metal. A single contact angle, fitted to all pairs, does better, at 0.60. Pairs that reacted in the laboratory were left out, though some are allowed here, such as Ti on MgO. The angle was not scored, and the height and the barrier are unchecked. Three pairs that were found later, on Y₂O₃ and BaTiO₃, were missed by 0.4 to 0.6 J/m², and leave those figures nearly as they are. Only 16 of the listed crystals were compared, so the rest are unchecked, as are films of Sb, Bi and compounds.", "properties": {"work of adhesion": {"bar": "missed, with an error in a change of 0.73 J/m² where at most 0.45 was allowed, and 73% of signs right where 80% were needed", "least_change_taken_as_resolved": "0.8 J/m²"}}, "failed": {"a work of adhesion's change between two substrates": "an error in a change of 0.68 J/m², against a bar of 0.45 and 0.60 for predicting no change"}}, "known_limit": "The work to part is the strained film's, while the metal's surface energy is the unstrained one. The contact angle, the cap on the work of adhesion and any interface energy therefore mix the two, and may be biased where the strain changes the film's area by over 5%, as it does in this cell. The size of that bias wasn't calculated.", "warnings": ["A barrier below about 1 eV may be no barrier at all, since r²SCAN's Fermi level stops near its own conduction edge, which lies up to 0.8 eV below HSE06's."], "work_of_adhesion_J_per_m2": 1.18, "work_to_part_J_per_m2": 1.18, "work_to_part_before_sides_relax_J_per_m2": 2.34, "work_to_part_by_PET_MAD_J_per_m2": 1.0, "given_back_as_sides_relax_J_per_m2": {"film": 0.41, "ceramic": 0.75}, "contact_angle_degrees": 10, "metal_surface_energy_J_per_m2": 0.59, "ceramic_surface_energy_mean_of_both_faces_J_per_m2": 2.01, "first_layer_above_highest_ceramic_atom_angstrom": 2.11, "first_layer_to_nearest_ceramic_atom": {"Sn–Ga": {"least_angstrom": 2.61, "mean_angstrom": 2.94, "film_atoms": 14, "film_atoms_near_the_least": 7, "near_means_within_angstrom": 0.35}, "Sn–O": {"least_angstrom": 2.13, "mean_angstrom": 2.8, "film_atoms": 14, "film_atoms_near_the_least": 7, "near_means_within_angstrom": 0.35}}, "in_the_top_angstrom_of_a_cell_of_the_bare_face": "6 O and 4 Ga", "area_angstrom2": 137.4, "film_principal_strains": [0.0635, -0.0029], "angle_as_laid_between_film_shortest_in_plane_bond_and_face_shortest_repeat_degrees": 44.2, "k_mesh": [2, 2, 1], "electron_barrier_with_HSE06_edges_eV": 0.91, "ceramic_HSE06_gap_on_its_mesh_eV": 4.26, "barrier_range_over_the_middle_atoms_eV": 0.76, "barrier_definition": "The bulk's HSE06 conduction edge, lined up on the electrostatic potential at the slab's middle atoms, less the slab's r²SCAN+rVV10 Fermi level. The range is the span of those atoms' line-ups. That span is between single sites of a thin, relaxed slab, and isn't the mean's error. In 173 test designs the innermost atoms alone moved the mean by at most about 0.25 eV.", "bulk_HSE06_and_r2SCAN_edges_seconds_on_16_CPUs": 66, "crystals": ["Ga₂O₃ is indexed in C2/m, with a = 12.210 Å, b = 3.032 Å, c = 5.794 Å, β = 103.8°, as DFT relaxed it."], "structure_relaxed_by_PET_MAD": {"cell_angstrom": [[2.736, -11.261, 0.0], [10.834, 5.63, 0.0], [0.0, 0.0, 29.882]], "elements": ["Ga", "Ga", "Ga", "Ga", "Ga", "Ga", "Ga", "Ga", "O", "O", "O", "O", "O", "O", "O", "O", "O", "O", "O", "O", "Ga", "Ga", "Ga", "Ga", "Ga", "Ga", "Ga", "Ga", "O", "O", "O", "O", "O", "O", "O", "O", "O", "O", "O", "O", "Ga", "Ga", "Ga", "Ga", "Ga", "Ga", "Ga", "Ga", "O", "O", "O", "O", "O", "O", "O", "O", "O", "O", "O", "O", "Ga", "Ga", "Ga", "Ga", "Ga", "Ga", "Ga", "Ga", "O", "O", "O", "O", "O", "O", "O", "O", "O", "O", "O", "O", "Ga", "Ga", "Ga", "Ga", "Ga", "Ga", "Ga", "Ga", "O", "O", "O", "O", "O", "O", "O", "O", "O", "O", "O", "O", "Ga", "Ga", "Ga", "Ga", "Ga", "Ga", "Ga", "Ga", "O", "O", "O", "O", "O", "O", "O", "O", "O", "O", "O", "O", "Sn", "Sn", "Sn", "Sn", "Sn", "Sn", "Sn", "Sn", "Sn", "Sn", "Sn", "Sn", "Sn", "Sn", "Sn", "Sn", "Sn", "Sn", "Sn", "Sn", "Sn", "Sn", "Sn", "Sn", "Sn", "Sn", "Sn", "Sn", "Sn", "Sn", "Sn", "Sn", "Sn", "Sn", "Sn", "Sn", "Sn", "Sn", "Sn", "Sn", "Sn", "Sn", "Sn", "Sn", "Sn", "Sn", "Sn", "Sn", "Sn", "Sn", "Sn", "Sn", "Sn", "Sn", "Sn", "Sn"], "positions_angstrom": [[9.238, -6.752, 5.843], [7.87, -1.121, 5.843], [4.335, 1.117, 5.842], [5.703, -4.513, 5.842], [10.122, 0.945, 5.85], [11.49, -4.686, 5.85], [3.448, -6.577, 5.85], [2.08, -0.947, 5.85], [7.379, 3.044, 5.566], [8.747, -2.587, 5.566], [6.191, -8.68, 5.566], [4.823, -3.049, 5.566], [0.398, -1.414, 5.524], [1.766, -7.044, 5.524], [13.173, -4.218, 5.524], [11.805, 1.412, 5.524], [5.248, -6.208, 5.501], [3.88, -0.578, 5.501], [8.324, 0.574, 5.5], [9.692, -5.056, 5.5], [3.334, -9.616, 7.02], [1.966, -3.985, 7.02], [10.237, 3.984, 7.02], [11.605, -1.646, 7.02], [6.022, -7.596, 7.067], [4.654, -1.966, 7.067], [7.549, 1.963, 7.068], [8.917, -3.667, 7.068], [1.956, 0.399, 7.186], [3.324, -5.231, 7.186], [11.614, -6.031, 7.186], [10.246, -0.401, 7.186], [5.694, 1.296, 7.074], [7.062, -4.335, 7.074], [7.877, -6.928, 7.073], [6.509, -1.298, 7.073], [9.555, 2.23, 7.177], [10.923, -3.4, 7.177], [4.016, -7.862, 7.177], [2.648, -2.232, 7.177], [8.856, -6.78, 8.649], [7.489, -1.15, 8.649], [4.714, 1.15, 8.649], [6.082, -4.481, 8.649], [10.05, 0.874, 8.649], [11.418, -4.756, 8.649], [3.52, -6.505, 8.649], [2.152, -0.874, 8.649], [7.359, 3.133, 8.649], [8.727, -2.498, 8.649], [6.211, -8.763, 8.649], [4.843, -3.133, 8.649], [11.145, 4.171, 8.649], [12.513, -1.46, 8.649], [2.425, -9.801, 8.649], [1.057, -4.171, 8.649], [5.509, -6.252, 8.649], [4.141, -0.622, 8.649], [8.061, 0.622, 8.649], [9.429, -5.008, 8.649], [3.439, -9.603, 10.164], [2.073, -3.98, 10.172], [10.132, 3.983, 10.173], [11.504, -1.656, 10.176], [5.999, -7.571, 10.111], [4.642, -1.946, 10.126], [7.564, 1.948, 10.108], [8.927, -3.698, 10.108], [1.937, 0.293, 10.196], [3.304, -5.337, 10.207], [11.614, -5.941, 10.182], [10.268, -0.296, 10.183], [5.735, 1.342, 10.175], [7.091, -4.286, 10.178], [7.834, -6.963, 10.172], [6.468, -1.334, 10.165], [9.548, 2.209, 10.202], [10.916, -3.431, 10.192], [4.02, -7.836, 10.175], [2.662, -2.202, 10.206], [8.781, -6.73, 11.74], [7.464, -1.106, 11.696], [4.782, 1.122, 11.743], [6.118, -4.524, 11.736], [10.082, 0.896, 11.677], [11.414, -4.738, 11.672], [3.489, -6.526, 11.724], [2.131, -0.9, 11.689], [7.288, 3.192, 11.63], [8.71, -2.434, 11.579], [6.275, -8.815, 11.622], [4.915, -3.154, 11.657], [11.1, 4.159, 11.766], [12.47, -1.455, 11.764], [2.426, -9.822, 11.724], [1.089, -4.156, 11.756], [5.528, -6.272, 11.678], [4.212, -0.635, 11.733], [8.033, 0.655, 11.666], [9.389, -4.975, 11.713], [3.423, -9.575, 13.262], [2.077, -3.925, 13.316], [10.103, 3.964, 13.321], [11.508, -1.654, 13.345], [5.973, -7.645, 13.033], [4.758, -1.977, 13.1], [7.523, 1.993, 13.02], [8.889, -3.539, 13.059], [2.005, 0.366, 13.167], [3.416, -5.216, 13.204], [11.514, -5.99, 13.165], [10.173, -0.364, 13.149], [5.778, 1.367, 13.304], [7.121, -4.338, 13.28], [7.778, -7.019, 13.281], [6.582, -1.376, 13.284], [9.433, 2.18, 13.216], [10.851, -3.435, 13.219], [4.065, -7.843, 13.084], [2.72, -2.147, 13.172], [7.643, -5.66, 14.913], [10.309, -8.282, 15.979], [13.8, -4.043, 15.874], [12.215, -10.735, 14.951], [5.316, -11.967, 14.913], [15.121, -12.658, 15.841], [7.719, -14.141, 15.748], [5.73, -8.4, 15.788], [8.049, -10.332, 15.363], [13.283, -6.993, 15.927], [10.434, -13.218, 15.082], [14.754, -9.608, 15.817], [10.878, -4.997, 14.918], [17.702, -11.343, 15.161], [4.229, -6.46, 18.607], [6.622, -8.772, 18.552], [10.495, -4.466, 18.553], [8.794, -11.084, 18.587], [13.451, -7.56, 18.844], [10.999, -13.56, 18.452], [15.653, -9.818, 18.623], [6.926, -5.027, 18.553], [9.19, -7.19, 18.535], [13.264, -3.288, 18.658], [11.532, -9.859, 18.406], [15.817, -5.716, 18.652], [13.712, -12.194, 18.471], [7.094, -13.526, 18.516], [7.45, -5.537, 21.449], [9.78, -7.95, 21.449], [14.032, -3.929, 21.449], [12.109, -10.363, 21.449], [5.528, -11.972, 21.449], [14.439, -12.776, 21.449], [7.857, -14.385, 21.449], [5.907, -8.152, 21.449], [8.236, -10.564, 21.449], [12.488, -6.543, 21.449], [10.566, -12.978, 21.449], [14.818, -8.956, 21.449], [10.159, -4.13, 21.449], [17.147, -11.369, 21.449], [4.16, -6.342, 24.382], [6.489, -8.755, 24.382], [10.741, -4.733, 24.382], [8.818, -11.168, 24.382], [13.071, -7.146, 24.382], [11.148, -13.581, 24.382], [15.4, -9.559, 24.382], [6.868, -4.934, 24.382], [9.198, -7.347, 24.382], [13.45, -3.326, 24.382], [11.527, -9.76, 24.382], [15.779, -5.738, 24.382], [13.856, -12.173, 24.382], [7.274, -13.782, 24.382]]}, "structure_relaxed_by_DFT": {"cell_angstrom": [[2.736, -11.261, 0.0], [10.834, 5.63, 0.0], [0.0, 0.0, 29.882]], "elements": ["Ga", "Ga", "Ga", "Ga", "Ga", "Ga", "Ga", "Ga", "O", "O", "O", "O", "O", "O", "O", "O", "O", "O", "O", "O", "Ga", "Ga", "Ga", "Ga", "Ga", "Ga", "Ga", "Ga", "O", "O", "O", "O", "O", "O", "O", "O", "O", "O", "O", "O", "Ga", "Ga", "Ga", "Ga", "Ga", "Ga", "Ga", "Ga", "O", "O", "O", "O", "O", "O", "O", "O", "O", "O", "O", "O", "Ga", "Ga", "Ga", "Ga", "Ga", "Ga", "Ga", "Ga", "O", "O", "O", "O", "O", "O", "O", "O", "O", "O", "O", "O", "Ga", "Ga", "Ga", "Ga", "Ga", "Ga", "Ga", "Ga", "O", "O", "O", "O", "O", "O", "O", "O", "O", "O", "O", "O", "Ga", "Ga", "Ga", "Ga", "Ga", "Ga", "Ga", "Ga", "O", "O", "O", "O", "O", "O", "O", "O", "O", "O", "O", "O", "Sn", "Sn", "Sn", "Sn", "Sn", "Sn", "Sn", "Sn", "Sn", "Sn", "Sn", "Sn", "Sn", "Sn", "Sn", "Sn", "Sn", "Sn", "Sn", "Sn", "Sn", "Sn", "Sn", "Sn", "Sn", "Sn", "Sn", "Sn", "Sn", "Sn", "Sn", "Sn", "Sn", "Sn", "Sn", "Sn", "Sn", "Sn", "Sn", "Sn", "Sn", "Sn", "Sn", "Sn", "Sn", "Sn", "Sn", "Sn", "Sn", "Sn", "Sn", "Sn", "Sn", "Sn", "Sn", "Sn"], "positions_angstrom": [[9.238, -6.752, 5.843], [7.87, -1.121, 5.843], [4.335, 1.117, 5.842], [5.703, -4.513, 5.842], [10.122, 0.945, 5.85], [11.49, -4.686, 5.85], [3.448, -6.577, 5.85], [2.08, -0.947, 5.85], [7.379, 3.044, 5.566], [8.747, -2.587, 5.566], [6.191, -8.68, 5.566], [4.823, -3.049, 5.566], [0.398, -1.414, 5.524], [1.766, -7.044, 5.524], [13.173, -4.218, 5.524], [11.805, 1.412, 5.524], [5.248, -6.208, 5.501], [3.88, -0.578, 5.501], [8.324, 0.574, 5.5], [9.692, -5.056, 5.5], [3.334, -9.616, 7.02], [1.966, -3.985, 7.02], [10.237, 3.984, 7.02], [11.605, -1.646, 7.02], [6.022, -7.596, 7.067], [4.654, -1.966, 7.067], [7.549, 1.963, 7.068], [8.917, -3.667, 7.068], [1.956, 0.399, 7.186], [3.324, -5.231, 7.186], [11.614, -6.031, 7.186], [10.246, -0.401, 7.186], [5.694, 1.296, 7.074], [7.062, -4.335, 7.074], [7.877, -6.928, 7.073], [6.509, -1.298, 7.073], [9.555, 2.23, 7.177], [10.923, -3.4, 7.177], [4.016, -7.862, 7.177], [2.648, -2.232, 7.177], [8.856, -6.78, 8.649], [7.489, -1.15, 8.649], [4.714, 1.15, 8.649], [6.082, -4.481, 8.649], [10.05, 0.874, 8.649], [11.418, -4.756, 8.649], [3.52, -6.505, 8.649], [2.152, -0.874, 8.649], [7.359, 3.133, 8.649], [8.727, -2.498, 8.649], [6.211, -8.763, 8.649], [4.843, -3.133, 8.649], [11.145, 4.171, 8.649], [12.513, -1.46, 8.649], [2.425, -9.801, 8.649], [1.057, -4.171, 8.649], [5.509, -6.252, 8.649], [4.141, -0.622, 8.649], [8.061, 0.622, 8.649], [9.429, -5.008, 8.649], [3.433, -9.605, 10.174], [2.074, -3.975, 10.172], [10.129, 3.982, 10.173], [11.503, -1.661, 10.18], [5.992, -7.574, 10.122], [4.645, -1.948, 10.145], [7.566, 1.945, 10.118], [8.928, -3.701, 10.126], [1.934, 0.295, 10.174], [3.294, -5.339, 10.185], [11.618, -5.94, 10.159], [10.275, -0.298, 10.159], [5.74, 1.342, 10.155], [7.093, -4.288, 10.158], [7.829, -6.975, 10.151], [6.468, -1.34, 10.152], [9.551, 2.206, 10.162], [10.919, -3.433, 10.163], [4.013, -7.838, 10.142], [2.665, -2.2, 10.174], [8.783, -6.732, 11.721], [7.446, -1.112, 11.706], [4.8, 1.113, 11.733], [6.138, -4.537, 11.73], [10.074, 0.892, 11.663], [11.393, -4.746, 11.678], [3.485, -6.523, 11.715], [2.144, -0.89, 11.681], [7.282, 3.184, 11.608], [8.688, -2.442, 11.568], [6.278, -8.839, 11.591], [4.93, -3.17, 11.642], [11.118, 4.171, 11.727], [12.471, -1.464, 11.747], [2.412, -9.835, 11.706], [1.076, -4.16, 11.721], [5.531, -6.284, 11.65], [4.225, -0.643, 11.698], [8.023, 0.648, 11.63], [9.378, -4.98, 11.656], [3.407, -9.586, 13.25], [2.052, -3.914, 13.287], [10.12, 3.971, 13.284], [11.483, -1.681, 13.319], [5.966, -7.68, 13.011], [4.737, -2.006, 13.102], [7.552, 1.992, 13.007], [8.893, -3.52, 13.076], [2.021, 0.382, 13.13], [3.388, -5.22, 13.158], [11.48, -6.034, 13.105], [10.157, -0.382, 13.092], [5.801, 1.374, 13.279], [7.157, -4.389, 13.254], [7.766, -7.05, 13.236], [6.554, -1.376, 13.283], [9.451, 2.189, 13.126], [10.833, -3.464, 13.174], [4.067, -7.862, 13.017], [2.718, -2.148, 13.109], [7.69, -5.724, 14.899], [10.295, -8.263, 15.994], [13.77, -4.015, 15.815], [12.2, -10.787, 14.934], [5.388, -11.893, 14.907], [15.021, -12.684, 15.804], [7.758, -14.236, 15.689], [5.699, -8.28, 15.78], [7.987, -10.191, 15.348], [13.312, -6.946, 15.843], [10.48, -13.29, 15.087], [14.718, -9.571, 15.752], [10.79, -5.179, 14.943], [17.57, -11.37, 15.161], [4.307, -6.48, 18.469], [6.777, -8.878, 18.481], [10.585, -4.444, 18.319], [8.924, -11.185, 18.414], [13.466, -7.528, 18.689], [11.061, -13.632, 18.234], [15.672, -9.877, 18.47], [6.887, -4.967, 18.394], [9.135, -7.024, 18.439], [13.325, -3.237, 18.54], [11.57, -9.82, 18.276], [15.754, -5.613, 18.495], [13.665, -12.126, 18.354], [6.999, -13.438, 18.358], [7.449, -5.524, 21.254], [9.779, -7.937, 21.254], [14.031, -3.915, 21.254], [12.108, -10.35, 21.254], [5.526, -11.959, 21.254], [14.438, -12.763, 21.254], [7.856, -14.372, 21.254], [5.905, -8.138, 21.254], [8.235, -10.551, 21.254], [12.487, -6.529, 21.254], [10.564, -12.964, 21.254], [14.817, -8.942, 21.254], [10.158, -4.116, 21.254], [17.146, -11.356, 21.254], [4.158, -6.328, 24.187], [6.488, -8.741, 24.187], [10.74, -4.72, 24.187], [8.817, -11.154, 24.187], [13.07, -7.133, 24.187], [11.147, -13.567, 24.187], [15.399, -9.546, 24.187], [6.867, -4.921, 24.187], [9.196, -7.334, 24.187], [13.449, -3.312, 24.187], [11.526, -9.747, 24.187], [15.778, -5.725, 24.187], [13.855, -12.16, 24.187], [7.273, -13.768, 24.187]]}, "run_times": ["search of a film's placings with PET-MAD (176 atoms): 177 s on 16 vCPUs (AMD EPYC).", "r²SCAN+rVV10 relaxation of a slab, 6 runs (56 to 176 atoms): 36 to 1,781 s each on 16 vCPUs (AMD EPYC, Intel Xeon).", "r²SCAN+rVV10 levels of a slab (176 atoms): 158 s on 16 vCPUs (Intel Xeon)."]}